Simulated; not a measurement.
{"material": "amorphous Sn₀.₈Zr₀.₂O₂ on 4H-SiC", "family": "amorphous insulators on GaN and silicon carbide", "design": {"channel": "4H-SiC", "host": "Sn", "guest": "Zr", "share": 0.2, "nitrogen": 0}, "what": "band alignment of amorphous Sn₀.₈Zr₀.₂O₂ on 4H-SiC(0001)", "method": "The line-up is the mean of 10 stacks in r²SCAN, and the insulator's edges are the median of 6 vibrating cells in dielectric-dependent PBE0. All were quenched with the learned potential PET-MAD. The channel's edges are HSE06's, with spin–orbit coupling. The code is our DFT code, but for the channel's lattice and spin–orbit shift and the permittivity, which are VASP's. The interfaces are abrupt, with no interlayer. A stack has a gap if r²SCAN gives it over 0.3 eV at its one k-point. The others are averaged in, and the barriers are unsound if they are the majority. The optical permittivity is from r²SCAN in VASP.", "check_against_measurements": {"summary": "Barriers for holes were compared with 18 photoemission values from three groups, mostly of simple oxides on GaN. A change of insulator within one group's values was 0.63 eV off, against 1.03 eV for predicting no change, but among the metal oxides alone it was hardly better than predicting no change. Barriers for electrons failed the same check (1.6 eV off, no better than no change), and oxynitrides, the interface's own dipole and the other properties are unchecked.", "properties": {"barrier for holes": {"bar": "missed, with an error in a change of 0.63 eV, where 0.5 was allowed and predicting no change gives 1.03", "least_change_taken_as_resolved": "0.65 eV"}}, "failed": {"barrier for electrons": "an error in a change of 1.63 eV, against a bar of 0.50 and 1.60 for predicting no change"}}, "known_limit": "Against 12 measured cases on GaN and SiC, ten of this method's conduction edges were within about 0.8 eV, as often high as low. MgO's was about 3 eV too low, and that of an oxide of Al and Ti 1.5 eV too high. So a change in the barrier for electrons between insulators was no better than predicting none.", "caveats": ["By our own rule, a cell is partly crystallised if its cations' strongest Bragg peak is over half a perfect crystal's. Glassy ones have 0.15 to 0.4 of it, and some lie between.", "The hybrid's gaps of these glasses can miss those of real films by about 2 eV either way. Silica's is 9.9 eV against a measured 8.9 (Afanas'ev and Stesmans, 2000), and MgO's barriers on GaN are 2.3 eV for holes and 0.1 for electrons, against a measured 1.2 and 2.8 (Supardan and colleagues, 2019)."], "percent_of_stacks_with_a_gap": 100.0, "channel_gap_ev": 3.137, "values": {"electron_barrier_ev": -1.672, "hole_barrier_ev": 2.026, "insulator_gap_ev": 3.491, "density_g_cm3": 5.962, "optical_permittivity": 4.07}, "standard_errors_of_sampling": {"electron_barrier_ev": 0.085, "hole_barrier_ev": 0.097, "insulator_gap_ev": 0.085, "density_g_cm3": 0.078, "optical_permittivity": 0.052}, "partly_crystallised_but_counted_with_the_rest": {"stacks": "0 of 10", "cells_of_the_glass": "0 of 6"}, "definitions": "The barrier for holes is the channel's valence edge less the insulator's, and that for electrons is the insulator's conduction edge less the channel's. By our own rule, the glass's valence edge passes over one filled level for every 20 anions, which in oxides usually puts it 0.2 to 0.7 eV under the highest, and with nitrogen can put it further. Its conduction edge passes over up to as many empty levels that are spread over fewer than ten atoms.", "run_times": ["r²SCAN and HSE06 on the channel's crystal in our DFT code (8 atoms): 8 s on 16 vCPUs (Intel Xeon).", "melt, quench and vibrations of the glass with PET-MAD, 6 runs (105 atoms): 1,659 to 2,196 s each on 4 vCPUs (AMD EPYC).", "r²SCAN relaxation of the glass in our DFT code, 6 runs (105 atoms): 96 to 334 s each on 16 vCPUs (AMD EPYC, Intel Xeon).", "levels of the glass in our DFT code, once with HSE06 and twice with dielectric-dependent PBE0, 6 runs (105 atoms): 301 to 720 s each on 16 vCPUs (AMD EPYC, Intel Xeon).", "melt and quench of the insulator on the channel with PET-MAD, 10 runs (285 atoms): 817 to 1,565 s each on 16 vCPUs (AMD EPYC, Intel Xeon).", "r²SCAN relaxation of the stack in our DFT code, 10 runs (381 atoms): 225 to 1,182 s each on 16 vCPUs (Intel Xeon)."]}